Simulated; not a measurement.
{"formula": "Sc6Si2PSe3", "space_group": "C2/m", "property": "relaxed structure and formation energy", "method": {"name": "r²SCAN", "program": "dft", "known_error": "On compounds other than oxides and halides in our tests, it missed measured formation enthalpies by 0.06 eV per atom and volumes by 1.6% on average. Its competing phases and elements may have used any of our builds. Put on one zero, their energies agreed within 0.13 meV per atom in nine of ten, but about one magnetic run in fifty ended in another state."}, "notes": ["A learned potential took the relaxation's first steps, and DFT finished it. No distortion of lower symmetry was looked for, except any that an order of spins or orbitals brings, so the crystal may be unstable against one.", "The hull is built from a list of measured and predicted phases of these elements, in the same method. Most of those were relaxed by a learned potential and then loosely by DFT, which in a few left the potential's cell as it was.", "In our tests the cohesive energies of 22 transition metals missed by 0.4 eV per atom on average, and a compound carries its elements' errors in proportion.", "The states at the Fermi level are averaged over about 0.1 eV.", "A label such as Sc1 counts that element's sites, in the structure's order.", "The formation energy is relative to hcp Sc (ferromagnetic in r²SCAN, unlike the real metal; the moments lower that metal by about 40 meV per Sc atom), diamond Si, black P (measured enthalpies usually start from red P or else from white P, which lies higher) and trigonal Se.", "Our list of phases has no other structure of this formula, so none was compared."], "values": {"formation_energy_eV_per_atom": -1.508, "energy_above_hull_meV_per_atom": 30, "cohesive_energy_eV_per_atom": 5.21, "band_gap_eV": 0.0, "states_at_fermi_level_per_eV_per_atom": 0.21, "unenhanced_sommerfeld_coefficient_mJ_per_K2_per_mol_of_atoms": 0.49, "density_g_per_cm3": 4.05, "volume_Å3_per_atom": 20.3, "magnetic_order": "none", "dimensions_of_bonding": 3, "is_polar": false, "nearest_neighbours_Å": {"Sc–P": 2.65, "Sc–Si": 2.65, "Sc–Se": 2.77}, "neighbours": {"Sc1": "1 P at 2.65 Å, 2 Si at 2.67 Å, 3 Se (2 at 2.78 and 1 at 2.82 Å) and 9 Sc at 3.67 to 3.86 Å", "Sc2": "3 Si (2 at 2.68 and 1 at 2.69 Å) and 3 Se (1 at 2.77 and 2 at 2.79 Å)", "Sc3": "1 Si at 2.65 Å, 2 P at 2.65 Å, 3 Se (1 at 2.80 and 2 at 2.81 Å) and 3 Sc (1 at 3.66 and 2 at 3.67 Å)", "Si": "6 Sc at 2.65 to 2.69 Å [octahedron]", "P": "6 Sc at 2.65 Å [PSc₆ octahedron]", "Se1 and Se2": "6 Sc at 2.77 to 2.82 Å [SeSc₆ octahedron, angles 86 to 94°]"}, "shortest_distances_of_other_pairs_Å": {"Si–Si": 3.83}, "lowest_mixture_of_other_formulas": [{"formula": "Sc3SiSe2", "space_group": "C2/c", "share_of_atoms": 0.5, "formation_energy_eV_per_atom": -1.545, "structure_is_from": "Alexandria"}, {"formula": "Sc2PSe", "space_group": "P6_3/mmc", "share_of_atoms": 0.333, "formation_energy_eV_per_atom": -1.861, "structure_is_by_analogy": true}, {"formula": "ScSi", "space_group": "Cmcm", "share_of_atoms": 0.167, "formation_energy_eV_per_atom": -0.87, "structure_is_from": "the Materials Project"}], "energy_above_that_mixture_meV_per_atom": 30}, "structure": {"cell": {"a": 16.878, "b": 3.836, "c": 7.761, "beta": 104.14}, "sites": [["Sc", "4i", 0.162, 0, 0.0925], ["Sc", "4i", 0.1689, 0, 0.5758], ["Sc", "4i", 0.495, 0, 0.7618], ["Si", "4i", 0.3332, 0, 0.6664], ["P", "2a", 0, 0, 0], ["Se", "2c", 0, 0, 0.5], ["Se", "4i", 0.3344, 0, 0.1651]], "relaxed_in": "r²SCAN", "before_relaxation": {"source": "a calculated one from the Alexandria database", "space_group": "C2/m", "cell": {"a": 16.875, "b": 3.835, "c": 7.766, "beta": 104.19}, "sites": [["Sc", "4i", 0.1619, 0, 0.092], ["Sc", "4i", 0.1687, 0, 0.5762], ["Sc", "4i", 0.4953, 0, 0.7621], ["Si", "4i", 0.333, 0, 0.666], ["P", "2a", 0, 0, 0], ["Se", "2c", 0, 0, 0.5], ["Se", "4i", 0.3342, 0, 0.1651]]}}, "notes_on_the_results": {"notes": ["Through its 1 P and 3 Se, Sc1 shares edges with 5 Sc, and corners with 10 Sc (Sc–P/Se–Sc 87 to 180°). Through its 3 Se, Sc2 shares edges with 3 Sc, and corners with 9 Sc (Sc–Se–Sc 87 to 180°). Through its 2 P and 3 Se, Sc3 shares edges with 8 Sc, and corners with 9 Sc (Sc–P/Se–Sc 87 to 180°). That count leaves out Si.", "No lower state came from starting with parallel spins."]}, "run_times": {"relaxation_and_ground_state": ["The learned potential PET-MAD, first guess at the structure, which DFT may not use (12 atoms): 11 s on 4 vCPUs (AMD EPYC).", "r²SCAN single point, 2 runs (12 atoms): 12 s (135 k-points, light settings) and 14 s (36 k-points, spin-polarised) on 4 vCPUs (AMD EPYC).", "r²SCAN single point, 3 runs (12 atoms): from 10 s to 13 s (both of those: 135 k-points, spin-polarised, light settings) on 16 vCPUs (AMD EPYC), summing to 34 s.", "r²SCAN relaxation (12 atoms, 160 k-points, 5 steps): 13 s on 16 vCPUs (AMD EPYC).", "r²SCAN single point with band energies (12 atoms, 200 k-points, bands at 282 k-points): 12 s on 16 vCPUs (AMD EPYC).", "Together these used 18 vCPU-minutes."]}}